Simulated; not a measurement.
{"series": "Selective deposition: NiCp₂ [bis(cyclopentadienyl)nickel] on a layer of BuSH [butanethiol] on each surface", "what_changes": "the surface", "about": "These values are gathered from the members' own records, and the series may have further members that aren't given here. A pair of members is compared in the methods that have both. The methods disagree on it if two put it in opposite orders, each by more than any stated margin, and it's otherwise too close to tell if one is within that margin. Signs are counted likewise. A percentage is null where the mean size is within the margin. Agreement between methods doesn't show that they're right.", "quantities": [{"quantity": "the whole precursor's adsorption energy on the full layer, in eV", "methods_and_checks": ["Plane-wave PAW DFT on slabs in the DFT code. Learned potentials proposed the structures, r²SCAN+rVV10 converged them, and any other method is a single point on those. Energies have no zero-point terms. Each member has the fastest of its searched reactions, by transition-state theory at 250 °C and 10 Pa, so the sort can change along the series. A product can fall back until its by-product leaves, or until a further step uses it up, which is assumed to take a second. An H atom that splits off an arriving molecule on a metal is assumed not to return. The layer is one packing in a small periodic cell, on an ideal slab, and a missing molecule repeats in every cell. A real layer has a range of gaps, and boundaries and dirt, and can spread aside to make room. A co-reactant can also change it, as by hydrolysing a silane's remaining ligands. So these numbers don't say whether a real film grows. No barrier in a layer has been checked against a measurement. Forty cases on layers were searched again, from another seed and with twice the effort. In r²SCAN+rVV10, 76 bound states moved by 0.06 eV on average (5% of the binding), and three were lower by 0.2 to 0.9 eV. 126 reactions' tops moved by 0.15 eV (13% of their mean distance from the gas's level): 12 were lower by 0.2 to 1.3 eV, and 14 higher by 0.2 to 1.0. So the fastest rate at 250 °C moved over a hundredfold on 17 of 75 faces. Both searches share their potentials and their rules for sites, and can miss the same path. These are calculated steps on ideal slabs, and no forecast of whether or where a film grows, even where the methods agree. A rule that we built on such steps called 22 of 50 published cases of selective deposition rightly (44%), where always saying “no selectivity” gets 25."], "members": [{"member": "bare Cu(111)", "r²SCAN+rVV10": -0.32, "rev-vdW-DF2": -0.31, "optB88-vdW": -0.48}]}, {"quantity": "the energy of the fastest reaction's top on the full layer, from the reactants, in eV", "methods_and_checks": ["Plane-wave PAW DFT on slabs in the DFT code. Learned potentials proposed the structures, r²SCAN+rVV10 converged them, and any other method is a single point on those. Energies have no zero-point terms. Each member has the fastest of its searched reactions, by transition-state theory at 250 °C and 10 Pa, so the sort can change along the series. A product can fall back until its by-product leaves, or until a further step uses it up, which is assumed to take a second. An H atom that splits off an arriving molecule on a metal is assumed not to return. The layer is one packing in a small periodic cell, on an ideal slab, and a missing molecule repeats in every cell. A real layer has a range of gaps, and boundaries and dirt, and can spread aside to make room. A co-reactant can also change it, as by hydrolysing a silane's remaining ligands. So these numbers don't say whether a real film grows. No barrier in a layer has been checked against a measurement. Forty cases on layers were searched again, from another seed and with twice the effort. In r²SCAN+rVV10, 76 bound states moved by 0.06 eV on average (5% of the binding), and three were lower by 0.2 to 0.9 eV. 126 reactions' tops moved by 0.15 eV (13% of their mean distance from the gas's level): 12 were lower by 0.2 to 1.3 eV, and 14 higher by 0.2 to 1.0. So the fastest rate at 250 °C moved over a hundredfold on 17 of 75 faces. Both searches share their potentials and their rules for sites, and can miss the same path. These are calculated steps on ideal slabs, and no forecast of whether or where a film grows, even where the methods agree. A rule that we built on such steps called 22 of 50 published cases of selective deposition rightly (44%), where always saying “no selectivity” gets 25."], "members": [{"member": "bare Cu(111)", "note": "NiCp₂ → C₁₀H₉Ni* + H*, by C–H scission. Its top is a constrained structure, and no saddle. The single point of the reaction's top lies 0.32 eV below the run that made its structure, so the two are probably in different electronic states.", "r²SCAN+rVV10": 2.89, "rev-vdW-DF2": 2.71, "optB88-vdW": 2.33}]}, {"quantity": "the whole precursor's adsorption energy on the layer with one molecule missing, in eV", "methods_and_checks": ["Plane-wave PAW DFT on slabs in the DFT code. Learned potentials proposed the structures, r²SCAN+rVV10 converged them, and any other method is a single point on those. Energies have no zero-point terms. Each member has the fastest of its searched reactions, by transition-state theory at 250 °C and 10 Pa, so the sort can change along the series. A product can fall back until its by-product leaves, or until a further step uses it up, which is assumed to take a second. An H atom that splits off an arriving molecule on a metal is assumed not to return. The layer is one packing in a small periodic cell, on an ideal slab, and a missing molecule repeats in every cell. A real layer has a range of gaps, and boundaries and dirt, and can spread aside to make room. A co-reactant can also change it, as by hydrolysing a silane's remaining ligands. So these numbers don't say whether a real film grows. No barrier in a layer has been checked against a measurement. Forty cases on layers were searched again, from another seed and with twice the effort. In r²SCAN+rVV10, 76 bound states moved by 0.06 eV on average (5% of the binding), and three were lower by 0.2 to 0.9 eV. 126 reactions' tops moved by 0.15 eV (13% of their mean distance from the gas's level): 12 were lower by 0.2 to 1.3 eV, and 14 higher by 0.2 to 1.0. So the fastest rate at 250 °C moved over a hundredfold on 17 of 75 faces. Both searches share their potentials and their rules for sites, and can miss the same path. These are calculated steps on ideal slabs, and no forecast of whether or where a film grows, even where the methods agree. A rule that we built on such steps called 22 of 50 published cases of selective deposition rightly (44%), where always saying “no selectivity” gets 25."], "members": [{"member": "bare Cu(111)", "r²SCAN+rVV10": -0.5, "rev-vdW-DF2": -0.18, "optB88-vdW": -0.5}]}, {"quantity": "the energy of the fastest reaction's top on the layer with one molecule missing, from the reactants, in eV", "methods_and_checks": ["Plane-wave PAW DFT on slabs in the DFT code. Learned potentials proposed the structures, r²SCAN+rVV10 converged them, and any other method is a single point on those. Energies have no zero-point terms. Each member has the fastest of its searched reactions, by transition-state theory at 250 °C and 10 Pa, so the sort can change along the series. A product can fall back until its by-product leaves, or until a further step uses it up, which is assumed to take a second. An H atom that splits off an arriving molecule on a metal is assumed not to return. The layer is one packing in a small periodic cell, on an ideal slab, and a missing molecule repeats in every cell. A real layer has a range of gaps, and boundaries and dirt, and can spread aside to make room. A co-reactant can also change it, as by hydrolysing a silane's remaining ligands. So these numbers don't say whether a real film grows. No barrier in a layer has been checked against a measurement. Forty cases on layers were searched again, from another seed and with twice the effort. In r²SCAN+rVV10, 76 bound states moved by 0.06 eV on average (5% of the binding), and three were lower by 0.2 to 0.9 eV. 126 reactions' tops moved by 0.15 eV (13% of their mean distance from the gas's level): 12 were lower by 0.2 to 1.3 eV, and 14 higher by 0.2 to 1.0. So the fastest rate at 250 °C moved over a hundredfold on 17 of 75 faces. Both searches share their potentials and their rules for sites, and can miss the same path. These are calculated steps on ideal slabs, and no forecast of whether or where a film grows, even where the methods agree. A rule that we built on such steps called 22 of 50 published cases of selective deposition rightly (44%), where always saying “no selectivity” gets 25."], "members": [{"member": "bare Cu(111)", "note": "[C₄H₉S]* + NiCp₂ → C₅H₅* + [C₄H₉S]Ni(C₅H₅), where the inhibitor's group is in square brackets. Its top is a constrained structure, and no saddle. ", "rev-vdW-DF2": 1.91, "optB88-vdW": 1.54}]}]}